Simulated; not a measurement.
{"step": "PH* → H* + P*", "face": "β-Mo₂N(001)", "about": "Part of a network of reactions for the thermal atomic layer deposition of Mo2N on itself. The slab was cut from the crystal at rev-vdW-DF2's lattice (a = 4.244, c = 7.987 Å), and is 10.3 Å thick, with its lowest 67% of atoms held and Mo and N outermost. In rev-vdW-DF2 it had the lowest surface energy of 12 endings with the film's own formula, of 8 low-index faces that aren't polar, each in its smallest cell. In rev-vdW-DF2's tests of this slab with Cl, CO and an adatom, a finer k-mesh than the energies' moved an energy of adsorption by up to 0.03 eV (1.3%), a wider cell (where the site was the same) by 0.01 eV (0.4%), and more held layers by 0.01 eV (0.6%), where the percentages are of those energies' mean size. In rev-vdW-DF2 3.5% of the bulk crystal's phonon modes are imaginary, down to 125i cm⁻¹, so it may distort, though this slab didn't. By that functional's static energies this ending would take up more N wherever the film is stable, so a lone fragment here binds to a face that would probably be partly covered. Vibrations are taken on a rigid slab, so by the reduced mass the stretch of a bond to one of its N, other than H's, can be a quarter or more too low. The film is taken to be this form of the crystal, though it may grow in another, or be amorphous.", "method": "Plane-wave PAW DFT in our DFT code. rev-vdW-DF2 made the structures and vibrations, from starts that learned potentials proposed, and r²SCAN+rVV10, optB88-vdW and RPBE are single points on those structures. optB88-vdW is close kin to rev-vdW-DF2, so their agreement shows little, and RPBE has no dispersion, so it binds large fragments too weakly. A star marks what is adsorbed. Each fragment is alone in its cell on a clean face, where a film that grows is crowded and rough. Energies are electronic, with no zero-point energy unless they say so. The slab is Mo72N36, with its lowest 72 atoms held, in a cell of 1.08 nm² by 25 Å, with a dipole correction. Its k-mesh is 2×2 shifted for structures and 3×3 shifted for energies, which are extrapolated from a Gaussian smearing of 0.2 eV. Each energy had a search for lower electronic states. rev-vdW-DF2's also tested for a magnet, and the other methods have spin only where it found one. Wavenumbers are with the slab held still, so by the reduced mass the stretch of a bond to one of its atoms is too low, by up to about half where that atom is much the lighter. Reactants and products are each at their lowest found, and apart, from runs that aren't among those timed here. Atoms count as bonded within 1.22 times the sum of their covalent radii plus 0.1 Å, and hollows of different stacking aren't told apart.", "search": "The learned potential PET-MAD began 18 scans and 40 guesses with the bonds half made, and refined the lowest, which it also tried at 24 other places. Another learned potential climbed from 32 copies of the lowest tops. DFT tried 1 of the lowest paths, and a lower one may exist. Moves between sites and conformers are taken to be faster than the step. One calculator jumped between all these structures, which is the likely cause of any warning on its trajectory's energy.", "known_errors": ["Against 15 barriers of small molecules on Ru, Rh, Ir and NiAl, derived from measurements (three are those of functionals that match molecular beams, one of them RPBE), the mean absolute error was 0.41 eV (46% of the mean size) in rev-vdW-DF2, 0.50 (55%) in r²SCAN+rVV10, 0.35 (39%) in optB88-vdW and 0.16 (18%) in RPBE. On average rev-vdW-DF2 put the 7 from the gas 0.56 eV (77%) too low, the 5 splittings on the surface 0.29 eV (31%) too low and the 3 recombinations 0.28 eV (22%) too high. In rev-vdW-DF2, 29 differences between them of over 0.2 eV (0.87 on average) were 58% off, and 86% had the right sign. So rev-vdW-DF2 missed our pass mark (0.2 eV and 25%, with differences under 50% off and 85% right in sign). RPBE met it. Trends between faces are barely tested. No measured case had a halogen, a precursor or a large ligand, or was on Mo or a silicide.", "A random 162 steps were searched again on PET-MAD alone, about three times as hard and from another seed. In rev-vdW-DF2 its top was over 0.1 eV lower (about 14% of a typical barrier) in 24, and that much higher in 11. Only 10 of the lower ones were converged saddles that lead to the products, and those were at most 0.5 eV lower.", "As a test of the program alone, VASP made r²SCAN+rVV10 single points on the same structures for 1099 steps of smaller fragments without spin. Its barriers differed from our DFT code's by a mean 0.004 eV (0.6% of their mean size), and by at most 0.03."], "outcome": "The top is a saddle that was converged on DFT's forces, with a negative curvature along its mode. DFT relaxations from its two sides gave the structures before and after it. Those could stop at 0.05 eV/Å, so either may be a shelf and no true minimum. The saddle's mode hardly changes the reacting P–H distance, so it's mainly another motion, such as a turn, a slide or an approach to the slab.", "top_above_the_reactants_eV": {"rev-vdW-DF2": 0.3, "r²SCAN+rVV10": 0.28, "optB88-vdW": 0.3, "RPBE": 0.31, "range": "0.03 eV, 10% of their mean size (0.02 eV without RPBE)"}, "reaction_energy_eV": {"rev-vdW-DF2": -0.55, "r²SCAN+rVV10": -0.56, "optB88-vdW": -0.49, "RPBE": -0.46, "range": "0.10 eV, 19% of their mean size (0.07 eV without RPBE)", "signs": "agree"}, "rates": {"about": "By transition-state theory, at kT/h over the highest in free energy of the top and the two sides, with no tunnelling, diffusion or count of equivalent paths. Where two fragments meet, a constant is per site, and is to be multiplied by both coverages. The adsorbate's atoms vibrate harmonically on a rigid slab, with imaginary modes and those under 50 cm⁻¹ raised to that, which understates the entropy of what is loosely bound.", "°C": [200, 300, 400], "forward": {"rev-vdW-DF2_zero_point_change_to_the_top_eV": -0.04, "rev-vdW-DF2_prefactor_over_the_top_at_300_°C_per_s": "7.9e+12", "log10_rate_constant_per_s": {"rev-vdW-DF2": [10.0, 10.6, 11.0], "r²SCAN+rVV10": [10.3, 10.8, 11.1], "optB88-vdW": [10.1, 10.6, 11.0], "RPBE": [10.0, 10.6, 10.9], "range": [0.3, 0.2, 0.2], "range_without_RPBE": [0.3, 0.2, 0.1]}}, "backward": {"rev-vdW-DF2_zero_point_change_to_the_top_eV": 0.03, "rev-vdW-DF2_prefactor_over_the_top_at_300_°C_per_s": "9.0e+12", "log10_rate_constant_per_s": {"rev-vdW-DF2": [3.5, 5.2, 6.4], "r²SCAN+rVV10": [3.6, 5.2, 6.4], "optB88-vdW": [4.1, 5.7, 6.8], "RPBE": [4.4, 5.9, 7.0], "range": [0.9, 0.7, 0.6], "range_without_RPBE": [0.6, 0.5, 0.4]}}}, "in_rev-vdW-DF2": {"apart": {"PH*": "P to 4 Mo", "H*": "H to 4 Mo", "P*": "P to 4 Mo"}, "along_the_path": {"before": {"eV_against_the_top_on_the_structures_mesh": -0.28, "parting_P1–H2_Å": 1.43, "bonded": "P to 4 Mo"}, "top": {"eV_against_the_top_on_the_structures_mesh": 0.0, "parting_P1–H2_Å": 1.47, "bonded": "P to 4 Mo"}, "after": {"eV_against_the_top_on_the_structures_mesh": -0.82, "parting_P1–H2_Å": 4.3, "bonded": "P to 4 Mo; H to 4 Mo"}}, "at_the_top": {"bonds_to_the_slab_Å": {"P1–Mo(s)": [2.5, 2.5, 2.55, 2.63]}, "own_bonds_Å": {"P1–H2": 1.47}, "bader_charge_e": -0.66, "bader_charges_e": {"P1": -0.29, "H2": -0.36}, "work_function_eV": {"clean": 4.15, "with_it": 4.3}, "d_band_centre_of_the_bonded_atoms_when_clean_eV": -0.3, "largest_move_of_a_slab_atom_Å": 0.11, "wavenumbers_cm-1": "511i 223 245 250 519 1994", "structure_Å": "P1 0.00 0.00 1.24; H2 0.84 0.83 2.12; Mo(s) -1.52 -1.51 -0.30; Mo(s) 1.44 1.43 -0.30; Mo(s) -1.47 1.39 -0.23; Mo(s) 1.38 -1.48 -0.23"}}, "doubts": ["Some of these results are doubtful; see the notes after them."], "notes_on_the_results": {"doubts": ["PH* had the program's warning on its electronic state: density in vacuum."]}, "run_times": ["a search for a fragment's poses with the learned potential PET-MAD (110 atoms): 412 s on 16 vCPUs (Intel Xeon).", "a search for a step's saddles with the learned potential PET-MAD (110 atoms): 541 s on 16 vCPUs (AMD EPYC).", "rev-vdW-DF2 search for a saddle and its ends in our DFT code, with the learned potential PET-MAD choosing the steps (110 atoms): 2,132 s on 16 vCPUs (Intel Xeon).", "rev-vdW-DF2 relaxation of a slab in our DFT code (108 atoms): 56 s on 16 vCPUs (AMD EPYC).", "rev-vdW-DF2 single point on a slab in our DFT code, with a search for lower electronic states, 3 runs (108 to 110 atoms): 35 to 473 s each on 16 vCPUs (AMD EPYC, Intel Xeon).", "r²SCAN+rVV10 single point on a slab in our DFT code, with a search for lower electronic states, 2 runs (108 to 110 atoms): 185 to 332 s each on 16 vCPUs (AMD EPYC, Intel Xeon).", "optB88-vdW single point on a slab in our DFT code, with a search for lower electronic states, 2 runs (108 to 110 atoms): 90 to 247 s each on 16 vCPUs (AMD EPYC, Intel Xeon).", "RPBE single point on a slab in our DFT code, with a search for lower electronic states, 2 runs (108 to 110 atoms): 180 to 191 s each on 16 vCPUs (Intel Xeon).", "searches for saddles and their ends with a learned potential, and not DFT (110 atoms): 11 s on one shared H100.", "rev-vdW-DF2 force constants of an adsorbate by finite differences in our DFT code (110 atoms): 269 s on 16 vCPUs (AMD EPYC)."]}